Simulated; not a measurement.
{"formula": "Dy(IO3)3", "space_group": "P2_1/c", "property": "point defect", "of": {"defect": "Mg on Dy's site"}, "method": {"name": "HSE06 supercell at one k-point, with the atoms held where r²SCAN left them after a search in PBEsol, and corrected for its size", "program": "VASP 6.6.1, with our DFT code for the band gap and the permittivities, and pydefect 0.10.1 for the correction", "known_error": "Only two deep acceptors' levels were checked, which were 0.06 and 0.13 eV deeper than measured; it binds localised holes less deeply than our study in r²SCAN, by up to 2 eV in the widest gaps."}, "notes": ["Charges from +3 to −1 were calculated, in a supercell of 104 atoms whose images lie 11.1 Å apart. There, at one mean-value k-point, away from Γ, VASP relaxed 20 defect structures with PBEsol, and then, with r²SCAN, the best at each charge that the defect held. A relaxation stops, often at its first step in the second functional, once it is predicted to gain under 4 meV more in the first or 8 meV in the second, and that gain is counted. One that runs out of steps may have up to 50 meV left. The size correction (after Kumagai and Oba) uses a static permittivity of 8.3 to 9.8 by axis.", "Only the nearest neighbours are listed, so longer bonds may be left out.", "The remaining notes are on the crystal's structure and ground state.", "Dy is calculated as trivalent, with its 4f electrons held in the core, so their moment and levels are left out. Its PAW file is pslibrary's, regenerated with an added f projector that was set by agreement with VASP.", "The gap in r²SCAN is usually too narrow, but the 4f levels that are left out, above all Pr's and Tb's, can really lie inside a wide gap, and make the real one narrower still.", "The ground state's values with spin–orbit coupling are our DFT code's without it, plus the changes that VASP finds in r²SCAN, since our DFT code can't add it with our PAW files that hold 4f electrons in the core."], "caution": "Some of these results are doubtful; see the notes after them.", "structure": {"cell": {"a": 7.072, "b": 8.544, "c": 13.354, "beta": 99.3}, "sites": [["Dy", "4e", 0.17, 0.2426, 0.1452], ["I", "4e", 0.1641, 0.704, 0.1107], ["I", "4e", 0.2683, 0.025, 0.8894], ["I", "4e", 0.3298, 0.5448, 0.8558], ["O", "4e", 0.0206, 0.5268, 0.3893], ["O", "4e", 0.0313, 0.167, 0.4915], ["O", "4e", 0.1503, 0.6971, 0.8233], ["O", "4e", 0.1489, 0.5236, 0.1807], ["O", "4e", 0.2217, 0.2119, 0.8234], ["O", "4e", 0.3221, 0.0847, 0.0201], ["O", "4e", 0.3369, 0.0307, 0.2296], ["O", "4e", 0.3664, 0.6633, 0.0474], ["O", "4e", 0.4675, 0.1716, 0.6399]], "relaxed_in": "r²SCAN", "starting_structure": "a calculated one from the Materials Project"}, "values": {"host_band_gap_eV": 4.9, "stable_charges": [0, -1], "further_charges_may_be_stable": true, "transition_levels": [{"charges": "0/-1", "above_valence_band_eV": 0.85, "below_conduction_band_eV": 4.05}]}, "ground_state": {"method": "r²SCAN", "program": "our DFT code", "energy_above_hull_meV_per_atom": 0, "magnetic_order_without_4f_moments": "none"}, "notes_on_the_results": {"notes": ["VASP then ran HSE06 on three of the defect's structures and on the perfect cell, with the atoms held. Those are the states that were stable in r²SCAN or might become so, and the hybrid hasn't tested any other charge. The valence-band top is the perfect cell's highest level, moved by r²SCAN's step from its k-point to the true top, and the gap of 4.9 eV is HSE06's by our DFT code. These values leave out spin–orbit coupling, which narrows the ground state's gap by 0.05 eV. The 4f electrons of Dy are held in the core, so any band edge, level or trapping that they would bring is left out.", "As the Fermi level rises through the gap, the defect's charge goes from 0 to −1. (0/−1) lies 0.85 eV above the valence-band top and 4.05 eV below the conduction-band bottom. No positive state was found to be stable in the gap (but no starting structure put a second hole into the first one's distortion).", "Counting from the valence-band top, the study from r²SCAN's energies, in the same gap, has (0/−1) at 1.29 eV. That study's energy at a charge of 0 isn't plain r²SCAN's, whose self-interaction tends to spread a carrier. The trapped hole's energy is taken from its orbital, as calculated in the same structure without that carrier.", "At a charge of −1, it has 5 O at 2.02 to 2.11 Å, where Dy had 8 O at 2.24 to 2.52 Å (of which 3 O are now 2.97 to 3.27 Å away), and lies 0.7 Å off the site. At a charge of 0, with one unpaired electron and 82% of the atoms' spin on four O and one I, it has 5 O at 2.00 to 2.10 Å, where Dy had 8 O at 2.24 to 2.52 Å (of which 3 O are now 3.04 to 3.49 Å away), and lies 0.7 Å off the site, and 2 O atoms have moved 0.6 to 0.7 Å off their sites.", "With self-interaction taken out, the study in r²SCAN traps a hole 1.29 eV from the valence-band top, at a charge of 0. Methods can differ by half an eV or more on such a carrier, even on one structure.", "At a charge of +1, r²SCAN's own state would be stable. It is left out, since this method can't put a further hole's energy on the same footing as the trapped first one's, so the defect may well turn positive.", "HSE06 often makes so wide a gap too narrow, by a few tenths of an eV or, in the widest, by over 2 eV, so levels may lie further from one edge or both than is given, and one just inside the true gap may be missed.", "Another form of this crystal is 5 meV per atom lower, so this one may be unstable to a distortion that this supercell can't hold."]}, "run_times": {"this_property": ["Our DFT code, r²SCAN single point (52 atoms, 18 k-points): 11 s on 16 vCPUs (AMD EPYC).", "Our DFT code, HSE06 single point with band energies (52 atoms, 12 k-points, bands at 3 k-points): 6.0 min on 32 vCPUs (AMD EPYC).", "Our DFT code, r²SCAN single point with band energies (52 atoms, 24 k-points, bands at 4 k-points): 29 s on 16 vCPUs (AMD EPYC).", "Our DFT code, r²SCAN DFPT Γ-point phonons, permittivity and Born charges with their ground state (52 atoms, 18 k-points, 32-point k-mesh for the field's response in a reduced basis): 1.8 h on 16 vCPUs (AMD EPYC).", "pydefect, finite-size charge corrections, 33 runs: 2 to 4 s each on 4 vCPUs, summing to 79 s.", "Its runs, timed or not, include those on the perfect crystal, and the semilocal search for the defect's structures."]}}